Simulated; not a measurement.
{"formula": "Ti2C", "space_group": "Pbcn", "property": "relaxed structure and formation energy", "method": {"name": "r²SCAN", "program": "dft", "known_error": "On alloys and other crystals with few anions or none in our tests, it missed measured formation enthalpies by 0.05 eV per atom and volumes by 1.5% on average. Its competing phases and elements may have used any of our builds. Put on one zero, their energies agreed within 0.13 meV per atom in nine of ten, but about one magnetic run in fifty ended in another state."}, "notes": ["A learned potential took the relaxation's first steps, and DFT finished it. No distortion of lower symmetry was looked for, except any that an order of spins or orbitals brings, so the crystal may be unstable against one.", "The hull is built from a list of measured and predicted phases of these elements, in the same method. Most of those were relaxed by a learned potential and then loosely by DFT, which in a few left the potential's cell as it was.", "In our tests the cohesive energies of 22 transition metals missed by 0.4 eV per atom on average, and a compound carries its elements' errors in proportion.", "The states at the Fermi level are averaged over about 0.1 eV.", "The formation energy is relative to ω-Ti (lower in r²SCAN than its usual form) and graphite."], "structure": {"cell": {"a": 4.938, "b": 5.945, "c": 5.324}, "sites": [["Ti", "8d", 0.2375, 0.1227, 0.0826], ["C", "4c", 0, 0.8663, 0.25]], "relaxed_in": "r²SCAN", "before_relaxation": {"source": "a calculated one from the Alexandria database", "space_group": "Pbcn", "cell": {"a": 4.959, "b": 5.952, "c": 5.335}, "sites": [["Ti", "8d", 0.2377, 0.1221, 0.082], ["C", "4c", 0, 0.8653, 0.25]]}}, "values": {"formation_energy_eV_per_atom": -0.685, "energy_above_hull_meV_per_atom": 67, "cohesive_energy_eV_per_atom": 6.35, "band_gap_eV": 0.0, "states_at_fermi_level_per_eV_per_atom": 0.64, "unenhanced_sommerfeld_coefficient_mJ_per_K2_per_mol_of_atoms": 1.5, "density_g_per_cm3": 4.58, "volume_Å3_per_atom": 13.02, "magnetic_order": "none", "dimensions_of_bonding": 3, "is_polar": false, "nearest_neighbours_Å": {"Ti–C": 2.12}, "neighbours": {"Ti": "3 C (2 at 2.12 and 1 at 2.14 Å) and 12 Ti at 2.90 to 3.15 Å", "C": "6 Ti (4 at 2.12 and 2 at 2.14 Å) [CTi₆ octahedron, angles 86 to 95°]"}, "lowest_mixture_of_other_formulas": [{"formula": "Ti3C2", "space_group": "Fddd", "share_of_atoms": 0.833, "formation_energy_eV_per_atom": -0.903, "structure_is_from": "Alexandria"}, {"formula": "Ti", "share_of_atoms": 0.167}], "energy_above_that_mixture_meV_per_atom": 67}, "notes_on_the_results": {"notes": ["Through its 3 C, Ti shares an edge with 1 Ti, and corners with 13 Ti (Ti–C–Ti 88 to 176°).", "Another structure of this formula, one from the Materials Project in space group Fd-3m, lies 62 meV per atom below the crystal. That structure has a formation energy of −0.747 eV per atom and 13.3 Å³ per atom, and is listed with 12 atoms in its primitive cell. On its own mesh of k-points, that structure's gap is zero in r²SCAN. The Materials Project or the COD lists a sample in that space group.", "No lower state came from starting with parallel or opposed spins."]}, "run_times": {"relaxation_and_ground_state": ["The learned potential PET-MAD, first guess at the structure, which DFT may not use (12 atoms): 11 s on 4 vCPUs (AMD EPYC).", "r²SCAN single point, 10 runs (12 atoms): from 8 s (200 k-points, light settings) to 36 s (200 k-points, spin-polarised, light settings) on 4 vCPUs (AMD EPYC), summing to 3.9 min.", "r²SCAN single point, 2 runs (12 atoms, 200 k-points, spin-polarised, light settings): 8 to 11 s each on 16 vCPUs (AMD EPYC).", "r²SCAN relaxation (12 atoms, 240 k-points, 5 steps): 16 s on 16 vCPUs (AMD EPYC).", "r²SCAN single point with band energies (12 atoms, 300 k-points, bands at 255 k-points): 11 s on 16 vCPUs (AMD EPYC).", "Together these used 29 vCPU-minutes."]}}